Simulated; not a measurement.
{"formula": "Ca3Pt4Ga4", "space_group": "I-43m", "property": "plasma frequency and Fermi velocity", "method": {"name": "r²SCAN", "program": "The DFT code and BoltzTraP2 26.3.1", "known_error": "In our tests on 28 metals, its plasma frequencies missed the measured ones by 13% in the median and were mostly too high, most of all in the magnets Fe and FeSn, at 1.7 and 2.6 times the measured."}, "notes": ["BoltzTraP2 interpolated the bands from 256 irreducible k-points. The sums over the Fermi surface are at 300 K, without spin–orbit coupling. The plasma frequency is Drude's, unscreened. All electrons are taken to have one mean free path λ, which isn't calculated. Correlations that make electrons heavier are left out."], "values": {"plasma_frequency_eV": 2.74, "rms_fermi_velocity_1e5_m_per_s": 4.61, "resistivity_times_mean_free_path_1e-16_ohm_m2": 31.8}, "structure": {"cell": {"a": 7.699}, "sites": [["Ca", "6b", 0, 0.5, 0.5], ["Pt", "8c", 0.1367, 0.1367, 0.1367], ["Ga", "8c", 0.3141, 0.3141, 0.3141]], "relaxed_in": "r²SCAN", "starting_structure": "a calculated one from the Alexandria database"}, "ground_state": {"method": "r²SCAN", "program": "dft", "energy_above_hull_meV_per_atom": 50, "magnetic_order": "none"}, "notes_on_the_results": {"notes": ["On their own k-mesh, these sums have 0.28 states per eV and atom at the Fermi level."]}, "run_times": {"this_property": ["r²SCAN single point with band energies, 2 runs (11 atoms, 6×6×6 k-mesh): 22 s (bands at 20 k-points) and 26 s (bands at 47 k-points) on 4 vCPUs (AMD EPYC).", "r²SCAN single point with band energies, 5 runs (11 atoms, 6×6×6 k-mesh): from 17 s (bands at 104 k-points) to 40 s (bands at 320 k-points) on 16 vCPUs (AMD EPYC), summing to 2.8 min.", "BoltzTraP2, band interpolation and Boltzmann transport, 4 runs (11 atoms, 3 bands): from 3 s (20 irreducible k-points) to 4 s (256 irreducible k-points) on 4 vCPUs (Intel Xeon), summing to 13 s.", "Together these used 48 vCPU-minutes."]}}